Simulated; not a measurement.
{"formula": "V5Cr4Ru", "space_group": "P4/mmm", "property": "orbital make-up of the electronic states", "method": {"name": "r²SCAN, with Löwdin's projections of the states", "program": "our DFT code", "known_error": "In our tests on 61 crystals, our DFT code and VASP agreed within 0.05 eV on a centre and 1 point on a share nine times in ten, but another choice of orbitals often changes a share by 10 to 60% of itself, and typically moves a centre by 0.1 eV, or by 0.3 for an early metal's d and 0.7 for a metal's p."}, "notes": ["Our DFT code projects the states on free atoms' orbitals, made orthogonal by Löwdin's method, and our own script averages over energy, so counts and shares are approximate.", "A shell's centre is the mean energy of the middle 80% of its filled states, over all its element's atoms, and its marks are the means around their 10% and 90% points. Its count includes its share of the bonds, so a formally empty shell has one too.", "Energies are from the Fermi level, and states are counted down to −12 eV, or −17 for V 3d and Cr 3d. A shell may have gaps between its marks, so its centre is a mean and needn't be a level. Weight in a distant band can pull a mark far out, and the centre too.", "Densities of states are of both spins, and are converged to about 5%, except beside narrow peaks and in dips. Those at the Fermi level are averaged over about 0.1 eV, so beside a steep edge they take in its tail.", "The rest of the states lies in shells that aren't named, such as most elements' outer s, or in no orbital, as between the atoms. Most metals' empty p shells aren't projected on, so their neighbours' counts and shares take in part of that weight.", "The remaining notes are on the crystal's structure and ground state.", "r²SCAN puts the magnetic metals Cr, Fe and Co too low in energy beside many of their compounds, so one that has been made can seem unstable, most of all where that element is among its competing phases.", "r²SCAN can give a metal moments that are too large, or that the real one lacks, and can choose the wrong order."], "caution": "The crystal's structure or ground state is in some doubt; see the notes after the results.", "structure": {"cell": {"a": 2.946, "c": 14.745}, "sites": [["V", "1a", 0, 0, 0], ["V", "2g", 0, 0, 0.199], ["V", "2g", 0, 0, 0.3958], ["Cr", "2h", 0.5, 0.5, 0.0999], ["Cr", "2h", 0.5, 0.5, 0.2992], ["Ru", "1d", 0.5, 0.5, 0.5]], "relaxed_in": "r²SCAN", "starting_structure": "a calculated one from the Open Quantum Materials Database"}, "values": {"filled_shells": {"V 3d": {"electrons_per_atom": 3.9, "centre_eV": -1.78, "lower_mark_eV": -3.6, "upper_mark_eV": -0.4}, "Cr 3d": {"electrons_per_atom": 5.2, "centre_eV": -1.66, "lower_mark_eV": -3.2, "upper_mark_eV": -0.5}, "Ru 4d": {"electrons_per_atom": 7.3, "centre_eV": -3.29, "lower_mark_eV": -4.8, "upper_mark_eV": -1.4}}, "states_at_the_fermi_level_per_eV_per_atom": 0.69, "mean_states_per_eV_per_atom_in_ranges_from_the_fermi_level": {"−1.5 to 0 eV": 1.43, "−0.3 to 0 eV": 0.92, "0 to 0.3 eV": 0.55, "0 to 1.5 eV": 0.7}, "shares_at_the_fermi_level_percent": {"V 3d": 51, "Cr 3d": 30, "Ru 4d": 3, "the rest": 16}, "states_at_the_fermi_level_per_eV_per_atom_of_its_element": {"V 3d": 0.71, "Cr 3d": 0.51, "Ru 4d": 0.24}}, "ground_state": {"method": "r²SCAN", "program": "our DFT code", "energy_above_hull_meV_per_atom": 53, "magnetic_order": "ferrimagnetic", "kind_of_order_is_decided_in_this_method": false}, "notes_on_the_results": {"notes": ["Within 1.5 eV of the Fermi level the density of states, per eV and atom and averaged over about 0.1 eV, is highest (1.86) at −1.00 eV. Within 1.5 eV of the Fermi level it is lowest (0.49) at +0.40 eV.", "The remaining notes are on the crystal's structure and ground state.", "The magnetic order is undecided, since the lowest states are too close to rank with confidence."]}, "run_times": {"this_property": ["Our DFT code, r²SCAN single point with density of states (10 atoms, 432 k-points, 2,420-point k-mesh for the density of states, spin-polarised): 51 s on 16 vCPUs (AMD EPYC)."]}}